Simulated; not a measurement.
{"formula": "Ni2Au", "space_group": "Fd-3m", "property": "Mössbauer parameters", "of": {"nucleus": "197Au"}, "method": {"name": "r²SCAN", "program": "dft", "known_error": "In our tests on ten salts, and no alloy, its splittings missed the measured ones by 0.4 mm/s on average, and by as much where they were small."}, "notes": ["The parameters are for atoms at rest. They are calculated with harder PAW data than usual. Velocities are for the γ ray of 77.3 keV.", "The hyperfine field rests on the calculated magnetic order, leaves out its orbital and dipolar parts, which can be as large, and isn't given as a value. It has hardly been tested at this nucleus, and may be several times off.", "The values leave out spin–orbit coupling.", "The remaining notes are on the crystal's structure and ground state.", "r²SCAN can give a metal moments that are too large, or that the real one lacks, and can choose the wrong order."], "caution": "The crystal's structure or ground state is in some doubt; see the notes after the results.", "values": {"sites": {"Au": {"isomer_shift_mm_per_s": null, "quadrupole_splitting_mm_per_s": 0, "contact_hyperfine_field_T": null}}}, "structure": {"origin_choice": 2, "cell": {"a": 6.731}, "sites": [["Ni", "16c", 0, 0, 0], ["Au", "8b", 0.375, 0.375, 0.375]], "relaxed_in": "r²SCAN", "starting_structure": "a calculated one from the Alexandria database"}, "ground_state": {"method": "r²SCAN", "program": "dft", "energy_above_hull_meV_per_atom": 140, "magnetic_order": "ferromagnetic", "kind_of_order_is_decided_in_this_method": false}, "notes_on_the_results": {"notes": ["At Au the isomer shift comes out as +0.12 mm/s.", "At Au the calculation gives a contact hyperfine field of +1.6 T, counted as positive along the crystal's net spin moment.", "By Löwdin's projections, Au's d orbitals hold 9.70 electrons. These counts move charge from anions to cations, so they compare only between sites with like neighbours, and to about 0.03 electron.", "The isomer shift is against a source in Pt, from the density at the nucleus by a straight line that is fitted to the measured shifts of 12 sites. It misses those by nearly a fifth of their range, so the shift isn't given as a value.", "The remaining notes are on the crystal's structure and ground state.", "The magnetic order is undecided, since the lowest states are too close to rank with confidence."]}, "run_times": {"this_property": ["r²SCAN single point with electric field gradients, 2 runs (6 atoms, spin-polarised, 800 eV cutoff): 87 s (14×14×14 k-mesh) and 2.1 min (17×17×17 k-mesh) on 4 vCPUs (Intel Xeon).", "r²SCAN single point (6 atoms, 12×12×12 k-mesh, spin-polarised): 47 s on 4 vCPUs (Intel Xeon).", "Together these used 17 vCPU-minutes."]}}